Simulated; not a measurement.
{"material": "amorphous SiO₂/largely crystalline HfO₂ with an oxide layer of Sm, at 10.9×10¹⁴ cations/cm²", "family": "thinner and thicker dipole layers between amorphous silica and largely crystalline hafnia", "design": {"dopant": "Sm", "codopant": null, "share": 50, "cations": 12}, "added_cations_1e14_per_cm2": {"Sm": 10.88}, "method": "Learned potentials made this structure. NEP89 quenched the two films, and PET-MAD relaxed them, and then, with every mass set to 25 u, melted the middle of the stack at 5000 K, held it at 3200 K for 4.5 ps, cooled it to 1400 K in 9 ps and then to 100 K, and relaxed it. r²SCAN in our DFT code at 500 eV (PAW, Γ point, dipole correction) then relaxed it for up to 12 steps, towards 0.12 eV/Å. Atoms tagged 0 stayed where the potentials put them, and those tagged 2 moved as one body. The undoped stacks' and crystalline oxides' values were calculated beforehand in our DFT code, with the same PAW files. A threshold shift is the vacuum step of a blank, which is the same stack with a layer of HfO₂, less this stack's. The learned potential is poor for open 4f shells, so it melted Y in place of Sm, and only the DFT relaxation tells the two apart. There Sm is trivalent, with its 4f electrons held in the core, so their levels are left out of the gap. The blank's layer has as many cations as this one. What HSE06 adds to the blank is taken from a blank with eight. No cell was tested for whether bonds still join the silica to the hafnia.", "check_against_measurements": "At this dose the method failed its check. With La, Al and Y, mean shifts from the blank were 0.37 V off, where predicting no shift gives 0.29, though the three came out in the measured order. From the stack with no layer, which wasn't the check's zero, they were 0.20 V off. The measured values were interpolated or scaled from other doses, and the other elements and quantities are unchecked at this one. No measured shift was compared for Sm.", "limits": "There is no silicon channel, gate metal or fixed charge, and the layer was put at the interface by hand. The potentials have no explicit long-range electrostatics. PET-MAD's energies favour large dipoles more than r²SCAN's do, so it probably exaggerates differences between layers. The slab's free faces can set its gap. The melt's height is fixed by an assumed volume for each oxide, which the added thickness mostly repeats.", "note": "This is one small glass. Its step scatters from glass to glass by 0.6 to 1.2 V, depending on the layer, so only the mean of many is a prediction. A state's shares are as our DFT code divides it among the atoms, and another division would give other shares.", "caution": "Some of these results are doubtful; see the notes after them.", "zero_of_the_shifts": "The blank only adds HfO₂ to HfO₂, which should shift nothing, yet its vacuum step lies 0.41 ± 0.05 V from that of the stack with no layer, for an unknown cause. So the zero of these shifts is unsure by about that much, and those from the blank were mostly more negative than the measured ones.", "threshold_shift_of_all_cells_V": {"mean": -0.687, "standard_error": 0.083, "cells": 125, "mean_from_the_stack_with_no_layer": -0.275}, "r2SCAN": {"vacuum_step_hafnia_less_silica_eV": -0.676, "slab_gap_eV": 3.788, "highest_filled_state_shares": {"O": 0.95, "Si": 0.02, "Hf": 0.0, "Sm": 0.03}, "lowest_empty_state_shares": {"O": 0.42, "Si": 0.0, "Hf": 0.56, "Sm": 0.03}, "threshold_shift_V": -0.776, "largest_force_left_eV_per_angstrom": 0.602, "dopants": {"Sm": {"effective_coordination_number": 5.61, "oxygen_bond_angstrom": 2.358, "share_of_its_oxygens_on_Si": 0.45, "share_of_its_oxygens_on_Hf": 0.5}}, "Si_O_Si_bridges": 40, "oxygens_on_one_Si": 16, "O_O_bonds": 0}, "structure_from_the_learned_potentials": {"cell_angstrom": [10.5, 10.5, 31.0], "elements": "O Si O Si O O Si Si O Si O Si O O O O Si O O O O Si Si O O O Si O O O O O Si O O O O Si O O O O Si O O Si Si Si O O O Si O O Si O O O O O O Si Si O O O O O Si Si Si Si O O O O O Hf O Hf O Hf O O O O Hf O O O Hf O O O Hf Hf O O O O O Hf O O O Hf O O O O O Hf Hf Hf Hf Hf Hf O O Hf O O O O Hf Hf O Hf O O Hf O Hf O O O O Hf Hf Hf O O O O O Sm Sm Sm Sm O O O O O Sm Sm O O O O O O Sm Sm O O O Sm Sm O Sm Sm O O", "tags": "110001111000001110101000011001101010100010010100000011001001111111111100121211121111221212211211111221221222122112122122212212122222111122121211111111111111111111111111111111", "positions_angstrom": [[7.962, 5.732, 13.85], [10.211, 1.576, 11.445], [5.775, 4.204, 5.759], [0.482, 7.724, 6.402], [7.397, 4.171, 7.769], [2.376, 3.882, 10.246], [5.942, 0.958, 10.27], [1.852, 6.189, 13.724], [0.74, 0.504, 12.037], [7.151, 4.893, 6.322], [1.87, 5.605, 8.637], [2.647, 4.184, 8.648], [4.549, 8.046, 6.66], [10.038, 4.964, 7.634], [6.671, 2.351, 9.777], [5.361, 6.287, 11.333], [5.747, 7.193, 10.088], [0.224, 9.252, 5.858], [7.316, 7.753, 10.068], [6.677, 8.81, 7.773], [5.779, 1.148, 11.848], [1.114, 0.074, 6.31], [10.056, 5.0, 6.002], [2.691, 8.866, 8.563], [0.391, 0.531, 7.678], [0.238, 3.097, 11.505], [1.044, 4.445, 11.06], [0.072, 7.45, 7.978], [1.223, 1.496, 5.529], [0.048, 5.483, 10.225], [2.908, 1.882, 12.626], [8.544, 4.627, 5.498], [3.684, 9.599, 9.727], [0.797, 4.043, 5.522], [1.443, 5.005, 12.539], [3.434, 2.932, 5.813], [7.056, 10.275, 10.105], [5.918, 7.465, 7.291], [4.088, 4.281, 7.912], [10.306, 6.548, 5.52], [5.52, 7.523, 13.725], [8.363, 1.619, 7.864], [0.286, 5.98, 8.658], [8.351, 1.08, 14.997], [2.669, 10.062, 6.364], [8.069, 4.411, 14.687], [9.507, 0.617, 8.486], [7.537, 9.067, 9.118], [5.611, 6.534, 8.583], [2.092, 7.518, 6.35], [8.942, 9.605, 8.591], [4.738, 3.371, 6.716], [0.424, 1.42, 14.716], [9.745, 1.199, 9.978], [7.131, 2.637, 8.253], [1.788, 3.089, 7.775], [8.055, 4.724, 16.296], [5.706, 2.26, 7.486], [6.842, 6.506, 6.354], [6.903, 3.264, 14.469], [4.626, 0.433, 9.416], [2.362, 0.376, 12.309], [4.777, 6.297, 12.903], [3.218, 6.837, 13.095], [4.776, 4.739, 13.273], [0.773, 7.323, 13.925], [4.747, 8.468, 10.156], [2.795, 10.099, 10.949], [3.644, 2.548, 16.763], [9.458, 1.902, 14.217], [1.808, 2.898, 6.138], [3.081, 8.616, 6.998], [9.038, 2.538, 17.719], [1.93, 8.871, 25.498], [1.824, 5.138, 21.901], [5.43, 8.869, 25.494], [5.27, 9.937, 21.888], [3.46, 6.289, 21.271], [9.18, 5.371, 21.777], [3.681, 2.471, 25.06], [9.553, 2.468, 21.045], [3.31, 9.458, 20.575], [3.275, 6.988, 17.892], [0.617, 6.481, 17.236], [3.683, 3.941, 23.669], [7.182, 3.94, 23.678], [7.2, 5.881, 21.176], [1.939, 6.428, 25.443], [4.513, 7.795, 20.533], [0.18, 3.944, 23.682], [7.179, 2.467, 25.065], [9.5, 3.526, 14.369], [6.952, 0.864, 20.305], [8.929, 6.427, 25.45], [3.463, 2.041, 21.553], [0.264, 0.738, 20.969], [7.249, 0.245, 17.494], [7.929, 7.71, 21.195], [6.186, 6.09, 19.214], [1.934, 3.62, 25.49], [7.184, 1.215, 23.479], [8.609, 9.244, 18.098], [3.688, 6.469, 23.484], [0.172, 1.218, 23.484], [0.304, 4.711, 19.267], [5.433, 5.058, 23.966], [0.178, 9.189, 23.684], [7.183, 6.467, 23.488], [6.653, 9.059, 19.283], [3.678, 9.189, 23.678], [8.928, 3.618, 25.498], [0.257, 4.118, 21.096], [5.34, 4.165, 19.32], [3.681, 7.72, 25.071], [5.094, 7.662, 18.333], [0.18, 7.723, 25.078], [8.93, 5.059, 23.974], [2.035, 0.009, 21.898], [5.431, 1.175, 25.43], [7.18, 7.719, 25.074], [3.679, 1.214, 23.478], [9.195, 9.998, 21.795], [7.182, 9.187, 23.68], [5.431, 6.425, 25.444], [5.582, 0.432, 18.699], [0.178, 2.471, 25.068], [7.499, 4.176, 20.051], [5.431, 10.303, 23.961], [0.182, 6.47, 23.492], [8.928, 8.87, 25.502], [1.928, 10.306, 23.967], [5.427, 3.617, 25.491], [7.106, 9.58, 21.237], [3.487, 5.074, 19.708], [2.197, 9.198, 16.074], [6.295, 2.511, 18.516], [1.928, 1.179, 25.435], [8.928, 10.307, 23.968], [8.168, 2.266, 19.535], [1.933, 5.06, 23.968], [1.587, 2.483, 20.997], [8.926, 1.176, 25.441], [4.878, 3.162, 20.96], [5.376, 5.49, 21.852], [2.035, 2.67, 17.14], [5.026, 2.59, 13.404], [0.502, 9.298, 14.656], [9.256, 5.833, 17.896], [2.214, 5.102, 17.74], [9.835, 8.017, 19.279], [4.509, 1.237, 17.121], [1.968, 7.819, 20.898], [1.444, 10.33, 19.427], [2.505, 9.902, 13.567], [0.34, 1.222, 17.586], [7.271, 10.452, 13.308], [5.542, 0.338, 14.452], [8.52, 8.95, 14.123], [4.284, 3.88, 17.494], [8.224, 7.607, 17.103], [3.661, 2.691, 15.147], [9.04, 1.513, 12.619], [7.129, 2.196, 16.45], [7.346, 7.406, 15.05], [4.002, 0.888, 20.107], [4.078, 9.435, 18.637], [2.057, 5.179, 14.994], [1.773, 3.189, 14.165], [10.211, 7.739, 21.447], [5.542, 8.122, 16.463], [1.491, 8.406, 17.933], [4.153, 9.186, 14.996], [10.186, 9.756, 16.911], [9.512, 0.55, 19.313]]}, "structure_after_r2SCAN": {"cell_angstrom": [10.5, 10.5, 31.0], "elements": "O Si O Si O O Si Si O Si O Si O O O O Si O O O O Si Si O O O Si O O O O O Si O O O O Si O O O O Si O O Si Si Si O O O Si O O Si O O O O O O Si Si O O O O O Si Si Si Si O O O O O Hf O Hf O Hf O O O O Hf O O O Hf O O O Hf Hf O O O O O Hf O O O Hf O O O O O Hf Hf Hf Hf Hf Hf O O Hf O O O O Hf Hf O Hf O O Hf O Hf O O O O Hf Hf Hf O O O O O Sm Sm Sm Sm O O O O O Sm Sm O O O O O O Sm Sm O O O Sm Sm O Sm Sm O O", "tags": "110001111000001110101000011001101010100010010100000011001001111111111100121211121111221212211211111221221222122112122122212212122222111122121211111111111111111111111111111111", "positions_angstrom": [[8.118, 5.455, 13.514], [10.165, 1.488, 11.445], [5.775, 4.204, 5.759], [0.482, 7.724, 6.402], [7.397, 4.171, 7.769], [2.374, 3.844, 10.233], [5.884, 0.939, 10.21], [1.891, 6.043, 13.711], [0.668, 0.364, 11.99], [7.151, 4.893, 6.322], [1.87, 5.605, 8.637], [2.647, 4.184, 8.648], [4.549, 8.046, 6.66], [10.038, 4.964, 7.634], [6.638, 2.343, 9.766], [5.254, 6.224, 11.233], [5.731, 7.194, 10.07], [0.224, 9.252, 5.858], [7.303, 7.758, 10.078], [6.677, 8.81, 7.773], [5.597, 1.098, 11.758], [1.114, 0.074, 6.31], [10.056, 5.0, 6.002], [2.691, 8.866, 8.563], [0.391, 0.531, 7.678], [0.232, 3.005, 11.533], [1.018, 4.362, 11.058], [0.072, 7.45, 7.978], [1.223, 1.496, 5.529], [0.042, 5.41, 10.206], [2.775, 1.801, 12.583], [8.544, 4.627, 5.498], [3.672, 9.596, 9.716], [0.797, 4.043, 5.522], [1.473, 4.902, 12.512], [3.434, 2.932, 5.813], [7.023, 10.276, 10.078], [5.918, 7.465, 7.291], [4.088, 4.281, 7.912], [10.306, 6.548, 5.52], [5.587, 7.882, 13.3], [8.363, 1.619, 7.864], [0.286, 5.98, 8.658], [8.136, 0.721, 14.851], [2.669, 10.062, 6.364], [8.033, 4.17, 14.407], [9.507, 0.617, 8.486], [7.537, 9.067, 9.118], [5.611, 6.534, 8.583], [2.092, 7.518, 6.35], [8.942, 9.605, 8.591], [4.738, 3.371, 6.716], [0.166, 1.089, 14.671], [9.753, 1.214, 9.944], [7.131, 2.637, 8.253], [1.788, 3.089, 7.775], [7.734, 4.61, 15.948], [5.706, 2.26, 7.486], [6.842, 6.506, 6.354], [6.948, 2.982, 14.075], [4.59, 0.416, 9.321], [2.292, 0.27, 12.32], [4.814, 6.501, 12.831], [3.216, 6.754, 13.065], [5.174, 5.119, 13.551], [0.79, 7.136, 13.956], [4.764, 8.49, 10.147], [2.799, 10.049, 10.955], [3.429, 2.308, 16.547], [9.219, 1.615, 14.14], [1.808, 2.898, 6.138], [3.081, 8.616, 6.998], [8.728, 2.248, 17.502], [1.584, 8.467, 25.345], [1.489, 4.776, 21.752], [5.084, 8.465, 25.341], [4.923, 9.626, 21.732], [3.123, 5.94, 21.108], [8.826, 4.976, 21.634], [3.335, 2.067, 24.907], [9.216, 2.092, 20.835], [2.912, 9.105, 20.336], [2.911, 6.696, 17.747], [0.128, 6.076, 17.031], [3.337, 3.537, 23.516], [6.836, 3.536, 23.525], [6.866, 5.516, 21.032], [1.593, 6.024, 25.29], [4.136, 7.472, 20.356], [-0.166, 3.54, 23.528], [6.834, 2.063, 24.912], [9.447, 3.233, 14.356], [6.674, 0.511, 20.135], [8.584, 6.023, 25.296], [3.131, 1.644, 21.42], [-0.099, 0.376, 20.779], [6.824, -0.146, 17.307], [7.526, 7.35, 21.028], [5.845, 5.746, 19.08], [1.588, 3.216, 25.337], [6.838, 0.811, 23.326], [8.18, 8.875, 17.981], [3.342, 6.065, 23.331], [-0.174, 0.814, 23.33], [0.035, 4.342, 19.169], [5.087, 4.654, 23.813], [-0.168, 8.785, 23.531], [6.837, 6.063, 23.334], [6.251, 8.733, 19.173], [3.333, 8.785, 23.524], [8.582, 3.214, 25.345], [-0.076, 3.723, 20.968], [5.037, 3.804, 19.231], [3.336, 7.316, 24.918], [4.772, 7.314, 18.152], [-0.166, 7.319, 24.925], [8.584, 4.655, 23.821], [1.679, -0.403, 21.738], [5.085, 0.771, 25.277], [6.834, 7.315, 24.921], [3.333, 0.81, 23.325], [8.847, 9.644, 21.642], [6.836, 8.783, 23.527], [5.086, 6.021, 25.291], [5.268, 0.108, 18.616], [-0.167, 2.067, 24.915], [7.218, 3.852, 19.813], [5.085, 9.899, 23.808], [-0.164, 6.066, 23.339], [8.582, 8.466, 25.349], [1.583, 9.902, 23.814], [5.082, 3.213, 25.338], [6.757, 9.253, 21.104], [3.186, 4.722, 19.577], [1.655, 9.477, 16.226], [5.955, 2.139, 18.364], [1.582, 0.775, 25.282], [8.582, 9.903, 23.815], [7.888, 1.92, 19.245], [1.587, 4.656, 23.815], [1.255, 2.097, 20.875], [8.58, 0.772, 25.288], [4.553, 2.753, 20.841], [5.036, 5.1, 21.676], [1.79, 2.42, 16.658], [4.93, 2.844, 13.105], [0.08, 9.103, 14.494], [8.753, 5.356, 17.849], [1.85, 4.77, 17.563], [9.464, 7.681, 19.131], [4.142, 0.898, 16.913], [1.61, 7.429, 20.632], [1.1, 9.957, 19.284], [2.41, 9.804, 13.579], [0.108, 0.769, 17.258], [6.85, 9.97, 13.174], [5.411, 0.41, 14.498], [8.326, 8.606, 14.099], [4.008, 3.533, 17.436], [7.656, 7.214, 17.116], [3.728, 2.625, 14.989], [8.93, 1.351, 12.509], [6.565, 1.744, 16.076], [7.082, 6.932, 14.914], [3.615, 0.535, 19.924], [3.776, 9.119, 18.397], [2.087, 5.009, 14.955], [1.529, 2.962, 14.186], [9.877, 7.374, 21.331], [5.092, 7.748, 16.248], [0.996, 8.02, 17.843], [3.806, 9.48, 15.401], [9.667, 9.293, 16.715], [9.178, 0.186, 19.1]]}, "notes_on_the_results": {"known_limit": "Where our DFT code holds a lanthanide's 4f shell in the core, it uses pslibrary's PAW files with an added f projector. That projector was set by agreement with VASP, so a repeat in VASP isn't wholly independent. "}, "run_times": ["melt and quench of 2 cells with the learned potential PET-MAD, 64 runs (174 atoms): 2,109 to 6,602 s each on 4 vCPUs (AMD EPYC, Intel Xeon).", "r²SCAN relaxation in our DFT code, 126 runs (174 atoms): 210 to 1,578 s each on 16 vCPUs (AMD EPYC, Intel Xeon).", "HSE06 single point in our DFT code, 4 runs (174 atoms): 785 to 1,140 s each on 16 vCPUs (AMD EPYC, Intel Xeon)."]}